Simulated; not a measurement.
{"formula": "La(SO4)Cl", "space_group": "P2_1/c", "property": "Bader charges", "method": {"name": "r²SCAN, with Bader's analysis of the density", "program": "our DFT code", "known_error": "In our tests on over 100 crystals, our DFT code's and VASP's mean charges of an element differed by 0.01 e in the median, and by about 0.3 e at most, in perchlorates, where our DFT code's match a calculation with all the electrons."}, "notes": ["A Bader charge is not an oxidation state: in a salt it's usually smaller, and in an alloy it also counts how the atoms share the space.", "Our own script averages the atoms' charges, and gives any maximum of the density on a bond between two like atoms of a non-metal or metalloid to those atoms.", "The remaining notes are on the crystal's structure and ground state.", "The gap in r²SCAN is typically 20 to 30% too narrow, by our tests."], "values": {"mean_charges_e": {"La": 2.3, "S": 4.1, "Cl": -0.71, "O": -1.42}, "mean_basin_volumes_Å3": {"La": 18.2, "S": 3.4, "Cl": 28.3, "O": 14.8}}, "structure": {"cell": {"a": 6.779, "b": 8.196, "c": 8.654, "beta": 114.05}, "sites": [["La", "4e", 0.1185, 0.1939, 0.2284], ["S", "4e", 0.2763, 0.5823, 0.0647], ["Cl", "4e", 0.231, 0.0348, 0.9709], ["O", "4e", 0.1312, 0.6826, 0.1156], ["O", "4e", 0.1763, 0.5854, 0.8739], ["O", "4e", 0.2841, 0.089, 0.6175], ["O", "4e", 0.4921, 0.6529, 0.1274]], "relaxed_in": "r²SCAN", "starting_structure": "a calculated one from the Materials Project"}, "ground_state": {"method": "r²SCAN", "program": "our DFT code", "energy_above_hull_meV_per_atom": 0, "magnetic_order": "none"}, "run_times": {"this_property": ["Our DFT code, r²SCAN single point with Bader charges (28 atoms, 96 k-points): 32 s on 16 vCPUs (Intel Xeon)."]}}